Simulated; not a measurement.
{"formula": "NiF2", "space_group": "P4_2/mnm", "property": "Bader charges", "method": {"name": "r²SCAN+U (U = 2.4 eV on Ni), with Bader's analysis of the density", "program": "our DFT code", "known_error": "In our tests on over 100 crystals, our DFT code's and VASP's mean charges of an element differed by 0.01 e in the median, and by about 0.3 e at most, in perchlorates, where our DFT code's match a calculation with all the electrons."}, "notes": ["A Bader charge is not an oxidation state: in a salt it's usually smaller, and in an alloy it also counts how the atoms share the space.", "Our own script averages the atoms' charges, and gives any maximum of the density on a bond between two like atoms of a non-metal or metalloid to those atoms.", "The remaining notes are on the crystal's structure and ground state.", "In our tests on five chlorides and bromides, the gap in r²SCAN with a U was up to 1.5 eV too narrow. We have tested no fluoride, whose gap may be several eV too narrow.", "r²SCAN+U can choose the wrong magnetic order, or give one to a crystal that really has none."], "structure": {"cell": {"a": 4.66, "c": 3.084}, "sites": [["Ni", "2a", 0, 0, 0], ["F", "4f", 0.3035, 0.3035, 0]], "relaxed_in": "r²SCAN+U (U = 2.4 eV on Ni)", "starting_structure": "a measured one from the Crystallography Open Database"}, "values": {"mean_charges_e": {"Ni": 1.51, "F": -0.75}, "mean_basin_volumes_Å3": {"Ni": 8.8, "F": 12.3}}, "ground_state": {"method": "r²SCAN+U", "program": "our DFT code", "energy_above_hull_meV_per_atom": 0, "magnetic_order": "antiferromagnetic"}, "run_times": {"this_property": ["Our DFT code, r²SCAN+U single point with Bader charges (6 atoms, 512 k-points, spin-polarised): 14 s on 4 vCPUs (AMD EPYC)."]}}